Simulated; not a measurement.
{"series": "exchange with a surface group, as the crystal changes (reaction: GaCl₃(g) + H* → GaCl₂* + HCl(g); face: (0001)-2×2 with N adatoms; cover of the other sites: H; at a surface N adatom)", "what_changes": "the crystal", "about": "These values are gathered from the members' own records, and the series may have further members that aren't given here. A pair of members is compared in the methods that have both. The methods disagree on it if two put it in opposite orders, each by more than any stated margin, and it's otherwise too close to tell if one is within that margin. Signs are counted likewise. A percentage is null where the mean size is within the margin. Agreement between methods doesn't show that they're right.", "quantities": [{"quantity": "the adsorption energy, in eV", "methods_and_checks": ["Plane-wave PAW DFT on slabs in the DFT code, with no zero-point terms. A learned potential proposed the structures, r²SCAN+rVV10 converged them, and any other method is a single point on those. This sort of step hasn't been checked against measurements. Where 17 of our saddles' energies from the gas were set against experiments, mostly for small molecules on silicon and metals, r²SCAN+rVV10 was off by 0.38 eV on average (70% of their mean size), and too low in 16. On the same structures the error was 0.30 eV (55%) in rev-vdW-DF2, 0.28 eV (51%) in RPBE. RPBE has no dispersion term, so can put a state that dispersion binds, as it does a large adsorbed molecule, far too high. The methods' agreement is therefore also counted without it."], "members": [{"member": "AlN", "note": "Its value was withheld."}, {"member": "GaN", "note": "Its own record lists a doubt. In its adsorbed state a bond of the surface's own has already changed.", "r²SCAN+rVV10": -3.34, "HSE06-D3(BJ)": -3.57, "rev-vdW-DF2": -2.83, "RPBE": -1.76, "ωB97M-V": -3.49}, {"member": "InN", "note": "In its adsorbed state a bond of the surface's own has already changed.", "r²SCAN+rVV10": -3.14, "HSE06-D3(BJ)": -3.43, "rev-vdW-DF2": -2.67, "RPBE": -1.8}], "agreement": {"margin": 0.03, "all methods but RPBE": {"on_each_member's_sign": {"agree": 2, "disagree": 0}, "on_each_pair's_order": {"agree": 1, "disagree": 0}}, "all methods": {"on_each_member's_sign": {"agree": 2, "disagree": 0}, "on_each_pair's_order": {"agree": 0, "disagree": 1}}, "HSE06-D3(BJ) against r²SCAN+rVV10": {"on_each_member's_sign": {"agree": 2, "disagree": 0}, "on_each_pair's_order": {"agree": 1, "disagree": 0}, "mean_difference": -0.26, "mean_absolute_difference_as_percent_of_the_mean_size": 8.0, "mean_absolute_difference_in_changes_between_members_as_percent_of_their_mean_size": 30.0}, "rev-vdW-DF2 against r²SCAN+rVV10": {"on_each_member's_sign": {"agree": 2, "disagree": 0}, "on_each_pair's_order": {"agree": 1, "disagree": 0}, "mean_difference": 0.49, "mean_absolute_difference_as_percent_of_the_mean_size": 15.1, "mean_absolute_difference_in_changes_between_members_as_percent_of_their_mean_size": 20.0}, "RPBE against r²SCAN+rVV10": {"on_each_member's_sign": {"agree": 2, "disagree": 0}, "on_each_pair's_order": {"agree": 0, "disagree": 1}, "mean_difference": 1.46, "mean_absolute_difference_as_percent_of_the_mean_size": 45.1, "mean_absolute_difference_in_changes_between_members_as_percent_of_their_mean_size": 120.0}}}, {"quantity": "the reaction energy, in eV", "methods_and_checks": ["Plane-wave PAW DFT on slabs in the DFT code, with no zero-point terms. A learned potential proposed the structures, r²SCAN+rVV10 converged them, and any other method is a single point on those. This sort of step hasn't been checked against measurements. Where 17 of our saddles' energies from the gas were set against experiments, mostly for small molecules on silicon and metals, r²SCAN+rVV10 was off by 0.38 eV on average (70% of their mean size), and too low in 16. On the same structures the error was 0.30 eV (55%) in rev-vdW-DF2, 0.28 eV (51%) in RPBE. RPBE has no dispersion term, so can put a state that dispersion binds, as it does a large adsorbed molecule, far too high. The methods' agreement is therefore also counted without it."], "members": [{"member": "AlN", "r²SCAN+rVV10": 0.23, "HSE06-D3(BJ)": 0.02, "rev-vdW-DF2": 0.29, "RPBE": 0.79, "ωB97M-V": 0.22}, {"member": "GaN", "note": "Its own record lists a doubt.", "r²SCAN+rVV10": 0.3, "HSE06-D3(BJ)": 0.15, "rev-vdW-DF2": 0.32, "RPBE": 0.67, "ωB97M-V": 0.26}, {"member": "InN", "r²SCAN+rVV10": 0.13, "HSE06-D3(BJ)": 0.01, "rev-vdW-DF2": 0.2, "RPBE": 0.59}], "agreement": {"margin": 0.03, "all methods but RPBE": {"on_each_member's_sign": {"agree": 1, "disagree": 0, "too_close_to_tell": 2}, "on_each_pair's_order": {"agree": 1, "disagree": 0, "too_close_to_tell": 2}}, "all methods": {"on_each_member's_sign": {"agree": 1, "disagree": 0, "too_close_to_tell": 2}, "on_each_pair's_order": {"agree": 1, "disagree": 1, "too_close_to_tell": 1}}, "HSE06-D3(BJ) against r²SCAN+rVV10": {"on_each_member's_sign": {"agree": 1, "disagree": 0, "too_close_to_tell": 2}, "on_each_pair's_order": {"agree": 2, "disagree": 0, "too_close_to_tell": 1}, "mean_difference": -0.16, "mean_absolute_difference_as_percent_of_the_mean_size": 72.7, "mean_absolute_difference_in_changes_between_members_as_percent_of_their_mean_size": 52.9}, "rev-vdW-DF2 against r²SCAN+rVV10": {"on_each_member's_sign": {"agree": 3, "disagree": 0}, "on_each_pair's_order": {"agree": 2, "disagree": 0, "too_close_to_tell": 1}, "mean_difference": 0.05, "mean_absolute_difference_as_percent_of_the_mean_size": 22.7, "mean_absolute_difference_in_changes_between_members_as_percent_of_their_mean_size": 29.4}, "ωB97M-V against r²SCAN+rVV10": {"on_each_member's_sign": {"agree": 2, "disagree": 0}, "on_each_pair's_order": {"agree": 1, "disagree": 0}, "mean_difference": -0.025, "mean_absolute_difference_as_percent_of_the_mean_size": 9.4, "mean_absolute_difference_in_changes_between_members_as_percent_of_their_mean_size": 42.9}, "RPBE against r²SCAN+rVV10": {"on_each_member's_sign": {"agree": 3, "disagree": 0}, "on_each_pair's_order": {"agree": 2, "disagree": 1}, "mean_difference": 0.463, "mean_absolute_difference_as_percent_of_the_mean_size": 210.6, "mean_absolute_difference_in_changes_between_members_as_percent_of_their_mean_size": 111.8}}}]}